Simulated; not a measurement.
{"formula": "Ba2LaAg5S6", "space_group": "C2/m", "property": "point defect", "of": {"defect": "Mn on La's site"}, "method": {"name": "HSE06 supercell at one k-point, with the atoms held where r²SCAN left them after a search in PBEsol, and corrected for its size", "program": "VASP 6.6.1, with our DFT code for the band gap and the permittivities, and pydefect 0.10.1 for the correction", "known_error": "Twelve levels of V to Ni in five semiconductors, none an oxide or halide, lay 0.2 eV too near the valence band on average and up to 0.75."}, "notes": ["Charges from +4 to −2 were calculated, in a supercell of 56 atoms whose images lie 9.5 Å apart. There, at one mean-value k-point, away from Γ, VASP relaxed 44 defect structures with PBEsol, and then, with r²SCAN, the best at each charge that the defect held. A relaxation stops, often at its first step in the second functional, once it is predicted to gain under 4 meV more in the first or 8 meV in the second, and that gain is counted. One that runs out of steps may have up to 50 meV left. The size correction (after Kumagai and Oba) uses a static permittivity of 13.2 to 14.9 by axis.", "VASP then ran HSE06 on four of the defect's structures and on the perfect cell, with the atoms held. Those are the states that were stable in r²SCAN or might become so, with any other spin that lay lowest in PBEsol but that neither of the two could hold, and the hybrid hasn't tested any other charge. The valence-band top is the perfect cell's highest level, moved by r²SCAN's step from its k-point to the true top, and the gap of 2.3 eV is HSE06's by our DFT code.", "Where Mn has a partly filled d or f shell, its levels are less sure, since its structures and spins come from semilocal functionals, and a hybrid too can misplace such a shell. Much of the conduction-band bottom lies on La, whose 4f levels r²SCAN misplaces, so the defect's levels are less sure than usual.", "Only the nearest neighbours are listed, so longer bonds may be left out.", "The remaining notes are on the crystal's structure and ground state.", "r²SCAN puts Cu's and Ag's filled d levels too high, so such a compound's gap is typically 0.6 to 1.1 eV too narrow, and can close."], "structure": {"cell": {"a": 14.033, "b": 4.266, "c": 11.261, "beta": 94.75}, "sites": [["Ag", "2a", 0, 0, 0], ["Ag", "4i", 0.0195, 0, 0.2533], ["Ag", "4i", 0.3563, 0, 0.0358], ["Ba", "4i", 0.251, 0, 0.709], ["La", "2d", 0, 0.5, 0.5], ["S", "4i", 0.1322, 0, 0.4477], ["S", "4i", 0.1581, 0, 0.0996], ["S", "4i", 0.414, 0, 0.2574]], "relaxed_in": "r²SCAN", "starting_structure": "a measured one from the Crystallography Open Database"}, "values": {"host_band_gap_eV": 2.25, "stable_charges": [0, -1], "transition_levels": [{"charges": "0/-1", "above_valence_band_eV": 0.03, "below_conduction_band_eV": 2.22}]}, "ground_state": {"method": "r²SCAN", "program": "our DFT code", "energy_above_hull_meV_per_atom": 0, "magnetic_order": "none"}, "notes_on_the_results": {"notes": ["As the Fermi level rises through the gap, the defect's charge goes from 0 to −1. (0/−1) lies 0.03 eV above the valence-band top and 2.22 eV below the conduction-band bottom. No positive state was found to be stable in the gap.", "Counting from the valence-band top, the study from r²SCAN's energies, in the same gap, has (0/−1) at 0.40 eV.", "At a charge of 0, with four unpaired electrons and 92% of the atoms' spin on one Mn, it has 5 S at 2.48 to 2.76 Å, where La had 6 S at 2.89 to 2.92 Å (of which 1 S is now 3.13 Å away). At a charge of −1, with five unpaired electrons and 97% of the atoms' spin on one Mn, it has 6 S at 2.67 to 2.88 Å, where La had 6 S at 2.89 to 2.92 Å.", "In HSE06 some of the charge is in a band at a charge of +4 and +2, so those are left out."]}, "run_times": {"this_property": ["Our DFT code, r²SCAN single point (14 atoms, 36 k-points): 9 s on 4 vCPUs (AMD EPYC 9R45).", "Our DFT code, HSE06 single point with band energies (14 atoms, 36 k-points, bands at 2 k-points): 2.4 min on 16 vCPUs (AMD EPYC).", "Our DFT code, r²SCAN single point with band energies (14 atoms, 60 k-points, bands at 4 k-points): 10 s on 4 vCPUs (AMD EPYC).", "Our DFT code, r²SCAN DFPT Γ-point phonons, permittivity and Born charges with their ground state (14 atoms, 60 k-points, further k-points of its own for the field's response): 69 s on 16 vCPUs (AMD EPYC).", "pydefect, finite-size charge corrections, 48 runs: 2 to 3 s each on 4 vCPUs (AMD EPYC), summing to 1.8 min.", "Its runs, timed or not, include those on the perfect crystal, and the semilocal search for the defect's structures."]}}